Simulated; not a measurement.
{"formula": "LaAl3", "space_group": "P6_3/mmc", "property": "relaxed structure and ground state", "method": {"name": "optB86b-vdW", "program": "VASP 6.6.1", "in_general": "The crystal is relaxed with density functional theory in VASP, a plane-wave PAW code, using optB86b-vdW, a nonlocal van der Waals functional, with spin. DFT starts from a learned potential's guess (PET-MAD or PET-OMat) where that lies near the starting structure, and from the starting structure too where the guess goes far. A few collinear magnetic orders are tried wherever a moment survives, and the relaxation keeps the starting symmetry unless such an order lowers it. All this is at 0 K, for perfectly ordered crystals, without zero-point energy, spin–orbit coupling or a Hubbard U. VASP gives the energies, forces and stresses, and our own optimiser moves the atoms and the cell, with the stress corrected for the finite cutoff."}, "values": {"volume_Å3_per_atom": 22.11, "density_g_per_cm3": 4.13, "formation_energy_eV_per_atom": -0.464, "band_gap_eV": 0.0, "magnetic_order": "none"}, "structure": {"cell": {"a": 6.666, "c": 4.597}, "sites": [["La", "2c", "1/3", "2/3", 0.25], ["Al", "6h", 0.8611, 0.7222, 0.25]], "relaxed_in": "optB86b-vdW", "starting_structure": "a calculated one from the Materials Project", "before_relaxation": {"space_group": "P6_3/mmc", "cell": {"a": 6.695, "c": 4.622}, "sites": [["La", "2c", "1/3", "2/3", 0.25], ["Al", "6h", 0.8645, 0.729, 0.25]]}}, "notes_on_the_results": {"notes": ["Relaxed LaAl₃: space group P6_3/mmc, 8 atoms in the primitive cell, 22.11 Å³ per atom, 4.13 g/cm³", "Neighbours: La has 12 Al (6 at 3.21 and 6 at 3.35 Å) [distorted anticuboctahedron]. Al has 6 Al (2 at 2.78 and 4 at 2.80 Å) and 4 La (2 at 3.21 and 2 at 3.35 Å).", "Formation energy: −0.464 eV per atom, from double hcp La (space group P6_3/mmc) and fcc Al (space group Fm-3m).", "Magnetism: no moments survive from a start with parallel spins.", "Band gap (optB86b-vdW): none, so it is a metal. The density of states at the Fermi level, averaged over about 0.1 eV, is 0.38 per eV per atom."]}, "run_times": {"this_calculation": ["VASP, optB86b-vdW single point, 2 runs (8 atoms): 30 s (36 k-points, spin-polarised, light settings) and 36 s (324 k-points) on 16 vCPUs.", "The learned potential PET-OMat, finite-difference Hessian to precondition DFT's relaxation, 2 runs (8 atoms): 8 to 9 s each on 4 vCPUs (AMD EPYC).", "VASP, optB86b-vdW relaxation, 2 runs (8 atoms): 92 s (175 k-points, 5 steps) and 2.6 min (324 k-points, 4 steps) on 16 vCPUs (AMD EPYC).", "VASP, optB86b-vdW single point with band energies (8 atoms, 324 k-points, bands at 78 k-points): 59 s on 16 vCPUs (AMD EPYC).", "Together these used 1.7 vCPU-hours."]}}